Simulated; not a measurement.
{"series": "Core levels of the products of the adsorption of the hydrides of Ge, As, Se and Br on bare C54-TiSi₂(001)", "what_changes": "the element", "about": "These values are gathered from the members' own records, and the series may have further members that aren't given here. A pair of members is compared in the methods that have both. The methods disagree on it if two put it in opposite orders, each by more than any stated margin, and it's otherwise too close to tell if one is within that margin. Signs are counted likewise. A percentage is null where the mean size is within the margin. Agreement between methods doesn't show that they're right.", "quantities": [{"quantity": "shift of the named atom's line from the free molecule's, in eV", "methods_and_checks": ["Plane-wave PAW DFT in VASP 6.6.1, as the difference of total energies with and without a core hole, corrected on a surface for the hole's periodic images. Each functional takes the same structure, which r²SCAN+rVV10 in our DFT code relaxed, mostly from a learned potential's proposal. Each element's binding energies are tied to one measured line, so the functionals' agreement on their size shows little, and it's their changes between members that test them. The runs have a frozen core, and on our test molecules r²SCAN's 2p shifts of Al, Si, P and S were on average 6 to 7% larger than all-electron PySCF's, by up to 0.6 eV, and some metals' were off by as large a share or more. A small shift whose initial- and final-state parts nearly cancel can be off by a larger one. A member with unlike atoms of an element gives the sort that its note names. Unless the quantity names an element, that atom can be of another element from one member to the next, as the one that binds comes first. Outside metals each face has its own zero, its vacuum level, so a change of binding energy between faces includes that of their potentials, and spectra wouldn't show it as it stands. Members can differ in their site and coverage, and their own records have the known errors."], "members": [{"member": "GeH4", "note": "3d5/2 of Ge in GeH3, bonded to 3 H, and to Si and Ti of the surface; counted from free GeH4's Ge bonded to 4 H; its sort is unchecked against measurements", "r²SCAN": -3.32, "RPBE": -3.37, "PBEsol": -3.23}, {"member": "AsH3", "note": "3d5/2 of As in AsH2, bonded to 2 H, and to Si and Ti of the surface; counted from free AsH3's As bonded to 3 H; its sort is unchecked against measurements", "r²SCAN": -3.36, "RPBE": -3.44, "PBEsol": -3.25}, {"member": "H2Se", "note": "3d5/2 of Se in HSe, bonded to H, and to Si and Ti of the surface; counted from free H2Se's Se bonded to 2 H; its sort is unchecked against measurements", "r²SCAN": -3.86, "RPBE": -3.93, "PBEsol": -3.75}, {"member": "HBr", "note": "3d5/2 of Br, bonded to Ti of the surface; counted from free HBr's Br bonded to H; its sort is unchecked against measurements", "r²SCAN": -5.1, "RPBE": -5.14, "PBEsol": -4.95}], "agreement": {"margin": 0.1, "all methods": {"on_each_member's_sign": {"agree": 4, "disagree": 0}, "on_each_pair's_order": {"agree": 5, "disagree": 0, "too_close_to_tell": 1}}, "RPBE against r²SCAN": {"on_each_member's_sign": {"agree": 4, "disagree": 0}, "on_each_pair's_order": {"agree": 5, "disagree": 0, "too_close_to_tell": 1}, "mean_difference": -0.06, "mean_absolute_difference_as_percent_of_the_mean_size": 1.5, "mean_absolute_difference_in_changes_between_members_as_percent_of_their_mean_size": 2.4}, "PBEsol against r²SCAN": {"on_each_member's_sign": {"agree": 4, "disagree": 0}, "on_each_pair's_order": {"agree": 5, "disagree": 0, "too_close_to_tell": 1}, "mean_difference": 0.115, "mean_absolute_difference_as_percent_of_the_mean_size": 2.9, "mean_absolute_difference_in_changes_between_members_as_percent_of_their_mean_size": 3.1}}}, {"quantity": "shift from the substrate's own line, of a surface atom that the species has changed, in eV", "methods_and_checks": ["Plane-wave PAW DFT in VASP 6.6.1, as the difference of total energies with and without a core hole, corrected on a surface for the hole's periodic images. Each functional takes the same structure, which r²SCAN+rVV10 in our DFT code relaxed, mostly from a learned potential's proposal. Each element's binding energies are tied to one measured line, so the functionals' agreement on their size shows little, and it's their changes between members that test them. The runs have a frozen core, and on our test molecules r²SCAN's 2p shifts of Al, Si, P and S were on average 6 to 7% larger than all-electron PySCF's, by up to 0.6 eV, and some metals' were off by as large a share or more. A small shift whose initial- and final-state parts nearly cancel can be off by a larger one. A member with unlike atoms of an element gives the sort that its note names. Unless the quantity names an element, that atom can be of another element from one member to the next, as the one that binds comes first. Outside metals each face has its own zero, its vacuum level, so a change of binding energy between faces includes that of their potentials, and spectra wouldn't show it as it stands. Members can differ in their site and coverage, and their own records have the known errors."], "members": [{"member": "GeH4", "note": "2p3/2 of surface Ti bonded to H and 8 Si, and to Ge of the species; its sort is unchecked against measurements", "r²SCAN": 0.37, "RPBE": 0.34, "PBEsol": 0.34}, {"member": "AsH3", "note": "2p3/2 of surface Ti bonded to H and 8 Si, and to As of the species; its sort is unchecked against measurements", "r²SCAN": 0.58, "RPBE": 0.53, "PBEsol": 0.53}, {"member": "H2Se", "note": "2p3/2 of surface Ti bonded to H and 8 Si, and to Se of the species; its sort is unchecked against measurements", "r²SCAN": 0.63, "RPBE": 0.57, "PBEsol": 0.57}, {"member": "HBr", "note": "2p3/2 of surface Ti bonded to 8 Si, and to Br of the species; its sort is unchecked against measurements", "r²SCAN": 0.87, "RPBE": 0.8, "PBEsol": 0.8}], "agreement": {"margin": 0.1, "all methods": {"on_each_member's_sign": {"agree": 4, "disagree": 0}, "on_each_pair's_order": {"agree": 5, "disagree": 0, "too_close_to_tell": 1}}, "RPBE against r²SCAN": {"on_each_member's_sign": {"agree": 4, "disagree": 0}, "on_each_pair's_order": {"agree": 5, "disagree": 0, "too_close_to_tell": 1}, "mean_difference": -0.0525, "mean_absolute_difference_as_percent_of_the_mean_size": 8.6, "mean_absolute_difference_in_changes_between_members_as_percent_of_their_mean_size": 8.4}, "PBEsol against r²SCAN": {"on_each_member's_sign": {"agree": 4, "disagree": 0}, "on_each_pair's_order": {"agree": 5, "disagree": 0, "too_close_to_tell": 1}, "mean_difference": -0.0525, "mean_absolute_difference_as_percent_of_the_mean_size": 8.6, "mean_absolute_difference_in_changes_between_members_as_percent_of_their_mean_size": 8.4}}}]}